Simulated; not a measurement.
{"property": "core-level binding energies and their shifts (XPS)", "surface": "hydroxylated monoclinic HfO₂(-111), with 2.3 terminal OH and 2.3 bridging OH per nm²", "species": "HfCp(NMe2)3 ((cyclopentadienyl)tris(dimethylamido)hafnium), adsorbed whole. 1 of its N is bonded to 1 Hf of the surface. It accepts 1 hydrogen bond.", "structure_from": "r²SCAN+rVV10 in our DFT code relaxed it, after a search with a learned potential. It's a structure in which the adsorbate stays whole, but not the lowest. In that functional it lies at -1.42 eV from the clean slab and the free adsorbate.", "series": ["Core levels after adsorption of compounds of Hf on hydroxylated monoclinic HfO₂(-111), with 2.3 terminal OH and 2.3 bridging OH per nm², changing the ligands", "Core levels after adsorption of HfCp(NMe2)3 on hydroxylated crystalline oxides, changing the oxide", "Core levels after adsorption of HfCp(NMe2)3 on hydroxylated HfO₂, changing its form and face", "Core levels after adsorption of HfCp(NMe2)3 on the metals, nitrides and oxides that meet in selective deposition, changing the surface", "Core levels after adsorption of HfCp(NMe2)3 on monoclinic HfO₂(-111), changing how the surface is ended"], "slab": "The slab was cut from the bulk crystal, with 3 trilayers, of which the lowest is held. Water was split on it, at places that were sought with the learned potential PET-MAD and ranked in r²SCAN+rVV10. Its back has the same ending, which is held too. Here its cell has 35 H, 78 O, 37 Hf, 11 C and 3 N in all, on 1.31 nm², which makes 0.76 of the added species per nm². A terminal OH can lean over to bridge two Hf at almost no change of energy, so an adsorbate can move it. On the like face of ZrO₂ every OH is bridging.", "definition": "A binding energy is the energy that takes one electron out of that atom's core shell, with the other electrons relaxed and the nuclei held, as in the main line of an X-ray photoelectron spectrum (XPS). It counts from the clean face's vacuum level, with the substrate's own lines held where they are on the clean face, as spectra are aligned in practice. A measured spectrum counts from the sample's Fermi level, and so lies several eV lower, so it's the distances between the lines here, the substrate's included, that compare with one. A shift is this line less the other, so that a positive one is a higher binding energy. Its initial-state part is the change in the depth of the shell's Kohn–Sham level without a hole, and its final-state part is the rest, which is negative where the hole is better screened. Satellites, multiplets and vibrations are left out.", "method": "Plane-wave PAW DFT in VASP 6.6.1, in r²SCAN, HSE06 and PBEsol, all on that one structure, with a cutoff of 450 eV, real-space projectors, Gaussian smearing of 0.05 eV, the Γ point, and the Coulomb kernel cut off across the vacuum. The PAW files are H, O, Hf_sv_GW, C and N_GW. Each energy is the difference of two self-consistent total energies, with and without the hole (ΔSCF). The hole is spherical and has no spin, and the rest of the core is frozen. The runs have no spin. The electron leaves the slab. Our own classical correction turns the thin slab, with a hole in every cell, into a thick solid with one hole. It treats the hole as a charge in a layered dielectric (after Komsa and Pasquarello, Phys. Rev. Lett. 110, 095505, 2013), whose permittivity is the slab's own answer to a field in r²SCAN. With a hole the bands' fillings are held, with few or no empty bands, so VASP's warnings of too few bands and of their order are expected. The energy is minimised until a step gains under 3 meV, or for at most 16 steps (twice, if those still gain over 30), in PBEsol from the ground state's orbitals, and then in each other functional from the last one's. That aims at the state which grows out of the ground state, though where the hole pulls an empty level down, electrons can drift into it. Charges are Bader's, from critic2, and count the hole's own. They're only a rough guide to a shift, since a hole makes its atom's basin swell, and the border between two atoms of one element moves easily. So a species' gain of Bader electrons overstates what the hole draws from the slab, most of all where its atom is bonded to the surface. A bond here is a distance within about 0.4 Å of the sum of two covalent radii.", "scale": "The calculation gives only differences, so each functional is made to match one measured line of each element, which no shift depends on: Hf 4f7/2 at 14.2 eV from the Fermi level in hafnium (as given by the X-Ray Data Booklet), with HSE06 made to match r²SCAN on HfCl4 gas instead; N 1s at 405.52 eV in NH3 gas (as given by Jana and Herbert, 2023); C 1s at 290.84 eV in CH4 gas (as given by Wang and Chong, 2025); O 1s at 539.9 eV in H2O gas (as given by Ozaki et al., 2016). ", "known_errors": "Our lab check was on OH, water and small molecules on oxides, half of them on TiO₂. r²SCAN missed 14 measured shifts between two lines of one element in one sample by 0.30 eV on average, or 11% of their mean size (HSE06 by 0.31 eV and PBEsol by 0.29 eV), and by 1.1 at most, and had the right sign in 14 of the 14 of 0.2 eV or more. It missed 4 distances between lines of unlike elements by 0.34 eV on average, or 0.16% (HSE06 by 0.26 eV and PBEsol by 0.53 eV), and by 0.5 at most. That met our own marks. It had no case like this one, with such a species on this sort of substrate, so these values' errors may be larger. A transition metal's own line in a compound is less sure: r²SCAN missed 6 measured shifts of Ti, Cr, Fe and Co between gases by 0.45 eV on average, or 18% (HSE06 by 0.30 eV). The scale of Hf is set in a metallic crystal, and carries over to other materials less well. On such scales r²SCAN's binding energies of gases were off from measurements by -0.1 to +0.1 eV for Sn, -1.2 to -0.3 eV for Ti, -1.1 to -0.3 eV for Cr, +0.3 to +0.4 eV for Fe and +0.2 to +0.9 eV for Co (at most 0.3%), and no other element was tested. A distance between such a line and another element's has that error too, and shifts between like compounds should be surer. On the molecules by which we chose the PAW files, r²SCAN's shifts differed on average from those of all-electron PySCF, whose whole core relaxes, by 0.04 eV for Hf (2%; 3 molecules; 0.25 eV in the final-state part alone), 0.04 eV for N (1%; 8 molecules; 0.02 eV in the final-state part alone), 0.05 eV for C (1%; 10 molecules; 0.03 eV in the final-state part alone) and 0.03 eV for O (2%; 8 molecules; 0.05 eV in the final-state part alone). In tests on a few insulators and semiconductors, a line moved by 0.03 eV on average and 0.16 at most with the holes twice as far apart, at the same coverage (21 holes, in PBEsol); by 0.03 eV on average and 0.10 at most with a thicker slab (9 holes, in PBEsol); by 0.01 eV on average and 0.08 at most with a finer k-mesh (15 holes, in PBEsol); by 0.03 eV on average and 0.13 at most with a cutoff of 600 eV and exact projectors (9 holes, in r²SCAN). Between our thin slabs of one compound, the distance of the substrate's own lines from each other varies by up to about 0.4 eV (0.7 in SrTiO₃). No shift of a surface species from a free molecule was checked against measurements, and such a one also has the error of the face's vacuum level. The lines are for this coverage, and include the field of the species in the other cells. In three PBEsol tests outside metals, a quarter of the coverage moved a line by 0.14 to 0.37 eV, or 14 to 27% of the species' change to the vacuum level. A line also depends on its structure: bonds 0.02 Å shorter moved one molecule's Hf 4f by 0.22 eV.", "substrate": {"about": "Its own lines are of a hole on one atom near the clean slab's middle, which is only 5 Å under its outermost atoms, moved by their initial-state shifts to the mean of that element's atoms there.", "binding_energy_eV": {"Hf 4f7/2": {"r²SCAN": 21.33, "HSE06": 21.31, "PBEsol": 20.97}, "O 1s": {"r²SCAN": 535.2, "HSE06": 535.2, "PBEsol": 535.35}}, "standard_deviation_of_those_atoms'_levels_in_r²SCAN_eV": {"Hf": 0.05, "O": 0.21}, "electronic_permittivity_in_the_slab's_middle_in_r²SCAN": 4.5, "change_of_the_vacuum_level_from_the_clean_face's_in_r²SCAN_eV": -1.01}, "lines": [{"line": "Hf 4f7/2", "atom": "Hf1", "which_is": "Hf in HfCp(NMe2)3, bonded to 3 N and 5 C", "atoms_like_it_with_itself": 1, "bond_lengths_ang": {"N": [2.05, 2.05, 2.19], "C": [2.52, 2.53, 2.53, 2.54, 2.54]}, "height_over_the_clean_face's_outermost_heavy_atom_ang": 2.6, "binding_energy_eV": {"r²SCAN": 21.22, "HSE06": 21.19, "PBEsol": 20.9}, "shifts": [{"from": "the substrate's own line", "eV": {"r²SCAN": -0.1, "HSE06": -0.12, "PBEsol": -0.07}, "initial-state_part_in_r²SCAN_eV": 0.0, "final-state_part_in_r²SCAN_eV": -0.1}, {"from": "free HfCp(NMe2)3's Hf bonded to 3 N and 5 C", "eV": {"r²SCAN": 0.78, "HSE06": 0.8, "PBEsol": 0.73}, "initial-state_part_in_r²SCAN_eV": 1.65, "final-state_part_in_r²SCAN_eV": -0.87}], "in_r²SCAN": {"bader_charge_without_and_with_the_hole_e": [2.29, 2.23], "species'_gain_of_bader_electrons_with_the_hole": 0.11, "correction_for_the_hole's_images_already_included_eV": 3.03}}, {"line": "N 1s", "atom": "N2", "which_is": "N in HfCp(NMe2)3, bonded to 2 C and Hf, and to Hf of the surface", "atoms_like_it_with_itself": 1, "bond_lengths_ang": {"C": [1.48, 1.49], "Hf": [2.19], "surface Hf": [2.4]}, "height_over_the_clean_face's_outermost_heavy_atom_ang": 0.9, "binding_energy_eV": {"r²SCAN": 403.55, "HSE06": 403.62, "PBEsol": 403.66}, "shifts": [{"from": "free HfCp(NMe2)3's N bonded to 2 C and Hf (the mean of 3 such atoms, at 402.88 eV in r²SCAN, which lie from 402.71 to 402.98)", "eV": {"r²SCAN": 0.67, "HSE06": 0.75, "PBEsol": 0.59}, "initial-state_part_in_r²SCAN_eV": 1.69, "final-state_part_in_r²SCAN_eV": -1.02}], "in_r²SCAN": {"bader_charge_without_and_with_the_hole_e": [-1.24, -1.18], "species'_gain_of_bader_electrons_with_the_hole": 0.16, "correction_for_the_hole's_images_already_included_eV": 2.87}}, {"line": "C 1s", "atom": "C3", "which_is": "C in HfCp(NMe2)3, bonded to 3 H and N", "atoms_like_it_with_itself": 6, "bond_lengths_ang": {"H": [1.09, 1.09, 1.11], "N": [1.49]}, "height_over_the_clean_face's_outermost_heavy_atom_ang": 1.1, "binding_energy_eV": {"r²SCAN": 290.53, "HSE06": 290.57, "PBEsol": 290.44}, "shifts": [{"from": "free HfCp(NMe2)3's C bonded to 3 H and N", "eV": {"r²SCAN": -0.23, "HSE06": -0.2, "PBEsol": -0.29}, "initial-state_part_in_r²SCAN_eV": 1.11, "final-state_part_in_r²SCAN_eV": -1.34}], "in_r²SCAN": {"bader_charge_without_and_with_the_hole_e": [0.24, -0.83], "species'_gain_of_bader_electrons_with_the_hole": 0.12, "range_of_the_like_atoms'_initial-state_shifts_from_this_one_eV": [-0.27, 0.09], "correction_for_the_hole's_images_already_included_eV": 2.87}}, {"line": "N 1s", "atom": "N4", "which_is": "N in HfCp(NMe2)3, bonded to 2 C and Hf", "atoms_like_it_with_itself": 2, "bond_lengths_ang": {"C": [1.45, 1.46], "Hf": [2.05]}, "hydrogen_bonds": ["accepted from O, 2.12 Å from the H"], "height_over_the_clean_face's_outermost_heavy_atom_ang": 2.2, "binding_energy_eV": {"r²SCAN": 403.13, "HSE06": 403.17, "PBEsol": 403.29}, "shifts": [{"from": "free HfCp(NMe2)3's N bonded to 2 C and Hf (the mean of 3 such atoms, at 402.88 eV in r²SCAN, which lie from 402.71 to 402.98)", "eV": {"r²SCAN": 0.26, "HSE06": 0.3, "PBEsol": 0.21}, "initial-state_part_in_r²SCAN_eV": 1.23, "final-state_part_in_r²SCAN_eV": -0.97}], "in_r²SCAN": {"bader_charge_without_and_with_the_hole_e": [-1.28, -1.2], "species'_gain_of_bader_electrons_with_the_hole": 0.1, "correction_for_the_hole's_images_already_included_eV": 2.98}}, {"line": "C 1s", "atom": "C5", "which_is": "C in HfCp(NMe2)3, bonded to H, 2 C and Hf", "atoms_like_it_with_itself": 5, "bond_lengths_ang": {"H": [1.08], "C": [1.41, 1.41], "Hf": [2.53]}, "height_over_the_clean_face's_outermost_heavy_atom_ang": 3.2, "binding_energy_eV": {"r²SCAN": 289.97, "HSE06": 290.07, "PBEsol": 290.0}, "shifts": [{"from": "free HfCp(NMe2)3's C bonded to H, 2 C and Hf", "eV": {"r²SCAN": 0.04, "HSE06": 0.04, "PBEsol": 0.01}, "initial-state_part_in_r²SCAN_eV": 0.85, "final-state_part_in_r²SCAN_eV": -0.81}], "in_r²SCAN": {"bader_charge_without_and_with_the_hole_e": [-0.18, -1.29], "species'_gain_of_bader_electrons_with_the_hole": 0.09, "range_of_the_like_atoms'_initial-state_shifts_from_this_one_eV": [-0.21, 0.04], "correction_for_the_hole's_images_already_included_eV": 3.06}}, {"line": "Hf 4f7/2", "atom": "Hf6", "which_is": "surface Hf bonded to 6 O, and to N of the species", "atoms_like_it_with_itself": 1, "bond_lengths_ang": {"O": [2.07, 2.12, 2.16, 2.17, 2.17, 2.23], "species N": [2.4]}, "height_over_the_clean_face's_outermost_heavy_atom_ang": -1.5, "binding_energy_eV": {"r²SCAN": 21.45, "HSE06": 21.46, "PBEsol": 21.07}, "shifts": [{"from": "the substrate's own line", "eV": {"r²SCAN": 0.13, "HSE06": 0.15, "PBEsol": 0.1}, "initial-state_part_in_r²SCAN_eV": 0.14, "final-state_part_in_r²SCAN_eV": -0.01}], "in_r²SCAN": {"bader_charge_without_and_with_the_hole_e": [2.67, 2.79], "correction_for_the_hole's_images_already_included_eV": 2.6}}], "agreement_of_the_functionals": {"shifts_whose_sign_they_agree_on": 5, "shifts_whose_sign_they_disagree_on": 0, "other_shifts_within_0.1_eV_of_zero_in_one_or_more": 2, "their_mean_span": "0.08 eV, or 25% of the shifts' mean size"}, "clean_face's_top_atoms'_binding_energies_in_r²SCAN_eV": ["Hf bonded to 7 O, 1.9 Å deep: 21.28", "Hf bonded to 7 O, 2.2 Å deep: 21.59", "Hf bonded to 6 O, 1.9 Å deep: 21.52"], "structure": {"about": "In Å, with z along the outward normal. The atoms with lines are numbered, and the rest of the species and the slab's nearest atoms follow.", "cell_ang": [[11.87, 0.0, 0.0], [-4.945, 11.033, 0.0], [0.0, 0.0, 27.0]], "atoms": ["Hf1 0.00 0.00 0.00", "N2 -0.29 1.34 -1.71", "C3 -1.75 1.51 -1.48", "N4 -1.16 -1.64 -0.42", "C5 1.75 -1.73 0.58", "Hf6 0.10 1.14 -4.07", "C 2.20 -1.09 -0.59", "C 2.50 0.25 -0.26", "C 2.24 0.44 1.12", "C 1.77 -0.79 1.64", "H 1.43 -2.76 0.65", "H 2.28 -1.52 -1.58", "H 2.88 1.01 -0.93", "H 2.36 1.35 1.67", "H 1.48 -0.97 2.66", "C -2.37 -1.98 0.32", "C -0.69 -2.81 -1.15", "H -2.79 -1.10 0.80", "H -3.13 -2.39 -0.36", "H -2.17 -2.74 1.08", "H 0.21 -2.58 -1.73", "H -0.42 -3.64 -0.47", "H -1.47 -3.19 -1.81", "C 0.40 2.52 -1.16", "H -2.34 0.91 -2.17", "H -2.08 1.18 -0.48", "H -2.05 2.55 -1.58", "H 0.47 2.50 -0.05", "H 1.42 2.60 -1.54", "H -0.15 3.43 -1.40", "C -1.13 -0.08 2.81", "N -1.01 0.75 1.62", "C -1.50 2.08 1.91", "H -2.17 -0.10 3.15", "H -0.84 -1.11 2.60", "H -0.52 0.29 3.64", "H -1.44 2.73 1.03", "H -0.92 2.56 2.71", "H -2.55 2.06 2.23", "H 2.46 1.10 -2.87", "H -2.42 -1.15 -2.05", "O 1.38 2.73 -4.45", "O 3.24 2.67 -2.55", "O 1.10 0.19 -5.68", "O 1.93 0.36 -3.24", "O -1.66 1.19 -5.34", "O -0.83 -0.81 -3.90", "O -3.20 -1.09 -2.62", "O -0.98 3.07 -3.77", "O -1.63 -4.39 -3.76", "H 4.13 2.64 -2.18", "H -3.95 -2.54 -2.86", "O -3.97 1.41 -4.29", "Hf -2.88 -0.43 -4.53", "O -3.80 4.04 -3.21", "Hf -0.39 -2.82 -4.49", "H -3.29 4.80 -2.83", "O 1.63 -2.26 -4.28", "O -2.51 6.38 -2.55", "O -4.46 -3.31 -3.22", "O 4.66 -0.69 -3.75", "Hf 0.28 4.56 -4.51", "H -1.69 6.33 -2.06"]}, "run_times": ["the ground state of a slab in VASP, in PBEsol and then r²SCAN and then HSE06, with its answer to a field (164 atoms): 3,967 s on 16 vCPUs (AMD EPYC).", "a core hole of a slab in VASP, in PBEsol and then r²SCAN and then HSE06, 6 runs (164 atoms): 2,373 to 3,097 s each on 16 vCPUs (AMD EPYC, Intel Xeon)."]}